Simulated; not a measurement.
{"material": "Pbam Ru₅Si₃(010) on P4/nmm HfSiS(001)", "family": "joints between two conductors", "design": {"substrate": "HfSiS", "film": "Ru5Si3", "fit": 1}, "method": "One abrupt interface between two stoichiometric slabs in vacuum, at 0 K, with the film strained to the substrate. Indices are on the axes of each space group's standard setting. Each crystal was relaxed beforehand in r²SCAN+rVV10 in VASP. The learned potential PET-MAD ranked its faces and endings, and with D3 chose the arrangement, and but for magnetic metals and some other magnets set the film's thinning and inner displacements and each slab's far face, which DFT holds as they are. r²SCAN+rVV10 in our DFT code (PAW, 480 eV, dipole correction) relaxed up to 6 Å on each side of the interface, and the same atoms of each slab alone, for up to three pairs of endings. The values are those of the pair with the highest work of separation less the cost of its two cuts, which is the potential's less what the bare slabs gain in DFT.", "check_against_measurements": {"summary": "The works were compared with published values for 30 pairs. The 6 pairs of solid elements, whose values rest on estimated surface energies, were 0.27 J/m² off (root mean square), but the 24 of a metal on a carbide, nitride or boride, mostly measured as liquid drops and then raised by 28% (the median by which the solid metals' calculated surface energies exceed their liquids' measured surface tensions), were 1.3 J/m² too high on average, and their differences hardly beat predicting none (1.15 against 1.26 J/m²). The work functions of 41 faces, nearly all of elements, were 0.31 eV off, and 0.11 eV too low on average. Works between other compounds, and the distance, are unchecked. About a fifth of the library was added after this comparison: most of its magnets, ordered alloys and semimetals, every crystal of over 24 atoms, and those with Pr, Nd or a noble gas.", "properties": {"work of separation": {"bar": "missed, with an error in a change of 1.18 J/m², against a bar of 0.45 and 1.44 for predicting no change", "least_change_taken_as_resolved": "1.45 J/m²"}, "contact potential": {"bar": "missed, with an error in a change of 0.41 eV, against a bar of 0.30 and 0.82 for predicting no change", "least_change_taken_as_resolved": "0.45 eV"}}}, "warnings": ["Nothing tests how far the two crystals would react in time, or whether this interface could be grown. Other faces, endings or oxygen contents can give very different values."], "caution": "Some of these results are doubtful; see the notes after them.", "substrate": {"formula": "HfSiS", "space_group": "P4/nmm", "lattice_lengths_A": [3.515, 3.515, 7.999], "face": "(001)", "cells_in_the_ending": 1, "outer_planes_before_relaxing": "S, Hf at 0.9 Å", "on_the_relaxed_bare_face": "each element's outermost atom lies at a depth of 0.0 Å for S, 1.0 Å for Hf and 3.1 Å for Si", "bare_work_function_eV": 4.79}, "film": {"formula": "Ru5Si3", "space_group": "Pbam", "lattice_lengths_A": [5.232, 9.775, 4.016], "face": "(010)", "cells_in_the_ending": 1, "outer_planes_before_relaxing": "RuSi, Ru at 1.2 Å, Ru at 1.6 Å, RuSi at 2.6 Å", "on_the_relaxed_bare_face": "each element's outermost atom lies at a depth of 0.0 Å for Ru and 0.1 Å for Si", "note": "The lattice lengths are the unstrained crystal's, and the bare levels the strained film's.", "bare_work_function_eV": 4.82}, "fit": "5 cells of Ru₅Si₃(010) on 8 of HfSiS(001), with [100] along [110], in 98.8 Å² and 216 atoms; the film is strained by −1.0% and −5.0% in the plane and +3.5% along its normal", "values": {"work_of_separation_J_per_m2": 1.37, "shortest_distance_across_A": 2.28, "contact_potential_eV": 0.03}, "standard_errors": {}, "definitions": {"work_of_separation_J_per_m2": "The energy to part the interface into two relaxed slabs, with the film still strained.", "shortest_distance_across_A": "The shortest distance between an atom of the substrate and one of the film.", "contact_potential_eV": "The film's work function less the substrate's, on the bare faces that join."}, "search": ["the learned potential PET-MAD, with D3's dispersion, relaxed 30 placings of 3 pairs of endings, and has a work of separation of 1.62 J/m² for this one", "HfSiS ends, before relaxing and in one cell of its face, in S, Hf at 0.9 Å", "Ru₅Si₃ ends, before relaxing and in one cell of its face, in RuSi, Ru at 1.2 Å, Ru at 1.6 Å, RuSi at 2.6 Å"], "other_endings": ["in the same DFT with Ru₅Si₃ ending in RuSi, RuSi at 1.2 Å, Ru at 2.2 Å, Ru at 2.7 Å, which ranks 0.12 J/m² behind: contact potential −0.17 eV and work of separation 1.27 J/m², with a bare work function of 4.62 eV for Ru₅Si₃ and Ru–S nearest across (its joined cell's furthest atom, of Ru, moved 0.62 Å)", "in the same DFT with Ru₅Si₃ ending in RuSi, RuSi at 1.3 Å, RuSi at 2.5 Å, which ranks 0.36 J/m² behind: contact potential −0.08 eV and work of separation 1.22 J/m², with a bare work function of 4.71 eV for Ru₅Si₃ and Ru–S nearest across (its joined cell's furthest atom, of Ru, moved 0.47 Å)"], "bonding": "shortest distance across 2.28 Å (Ru–S, the film's atom first); contacts within 1.17 times their covalent radii and 0.7 Å of both atoms' shortest: Ru–S 10.1 per nm² at 2.28–2.49 Å, Ru–Hf 3.0 per nm² at 2.99–3.00 Å", "structure": {"cell_A": [[3.515, 3.515, 0.0], [-14.059, 14.059, 0.0], [0.0, 0.0, 43.2]], "symbols": "S Hf Si Si Hf S S Hf Si Si Hf S S Hf Si Si Hf S S Hf Si Si Hf S S Hf Si Si Hf S S Hf Si Si Hf S S Hf Si Si Hf S S Hf Si Si Hf S S Hf Si Si Hf S S Hf Si Si Hf S S Hf Si Si Hf S S Hf Si Si Hf S S Hf Si Si Hf S S Hf Si Si Hf S S Hf Si Si Hf S S Hf Si Si Hf S Ru Si Ru Si Ru Ru Si Ru Ru Si Ru Si Ru Ru Si Ru Ru Si Ru Si Ru Ru Si Ru Ru Si Ru Si Ru Ru Si Ru Ru Si Ru Si Ru Ru Si Ru Ru Si Ru Si Ru Ru Si Ru Ru Si Ru Si Ru Ru Si Ru Ru Si Ru Si Ru Ru Si Ru Ru Si Ru Si Ru Ru Si Ru Ru Si Ru Si Ru Ru Si Ru Ru Si Ru Si Ru Ru Si Ru Ru Si Ru Si Ru Ru Si Ru Ru Si Ru Si Ru Ru Si Ru Ru Si Ru Si Ru Ru Si Ru Ru Si Ru Si Ru Ru Si Ru", "substrate_atoms": 96, "positions_from_the_learned_potential_A": [[-8.79, 10.55, 6.72], [-10.54, 12.3, 7.69], [-7.03, 14.06, 9.8], [-8.79, 12.3, 9.81], [-8.79, 10.54, 11.93], [-10.54, 12.3, 12.82], [-8.79, 10.54, 14.75], [-10.54, 12.3, 15.64], [-10.54, 10.54, 17.76], [-8.78, 12.3, 17.77], [-8.78, 10.51, 19.91], [-10.54, 12.3, 20.71], [-8.79, 14.06, 6.72], [-10.54, 15.82, 7.69], [-10.55, 14.06, 9.8], [-8.79, 15.82, 9.81], [-8.79, 14.06, 11.93], [-10.54, 15.82, 12.82], [-8.79, 14.06, 14.75], [-10.54, 15.82, 15.64], [-10.55, 14.06, 17.77], [-12.3, 12.31, 17.76], [-8.77, 14.07, 19.89], [-10.54, 15.82, 20.75], [-5.27, 7.03, 6.72], [-7.03, 8.79, 7.69], [-3.52, 10.55, 9.8], [-5.27, 8.79, 9.81], [-5.27, 7.03, 11.93], [-7.03, 8.79, 12.82], [-5.27, 7.03, 14.75], [-7.03, 8.79, 15.64], [-3.51, 10.54, 17.76], [-5.27, 8.78, 17.77], [-5.26, 7.01, 19.9], [-6.98, 8.69, 20.94], [-5.27, 10.55, 6.72], [-7.03, 12.3, 7.69], [-7.03, 10.55, 9.8], [-5.27, 12.3, 9.81], [-5.27, 10.54, 11.93], [-7.03, 12.3, 12.82], [-5.27, 10.54, 14.75], [-7.03, 12.3, 15.64], [-7.03, 10.53, 17.77], [-5.27, 12.29, 17.76], [-5.29, 10.55, 19.88], [-7.02, 12.31, 20.74], [-1.76, 3.52, 6.72], [-3.51, 5.27, 7.69], [-0.0, 7.03, 9.8], [-1.76, 5.27, 9.81], [-1.76, 3.51, 11.93], [-3.51, 5.27, 12.82], [-1.76, 3.51, 14.75], [-3.51, 5.27, 15.64], [-3.51, 3.52, 17.77], [-1.76, 5.28, 17.78], [-1.78, 3.52, 19.9], [-3.47, 5.32, 20.89], [-1.76, 7.03, 6.72], [-3.51, 8.79, 7.69], [-3.52, 7.03, 9.8], [-1.76, 8.79, 9.81], [-1.76, 7.03, 11.93], [-3.51, 8.79, 12.82], [-1.76, 7.03, 14.75], [-3.51, 8.79, 15.64], [-3.5, 7.03, 17.77], [-5.27, 5.28, 17.77], [-1.73, 7.06, 19.92], [-3.52, 8.82, 20.72], [-12.3, 14.06, 6.72], [0.0, 1.76, 7.69], [3.51, 3.52, 9.8], [1.76, 1.76, 9.81], [-12.3, 14.06, 11.93], [0.0, 1.76, 12.82], [-12.3, 14.06, 14.75], [0.0, 1.76, 15.64], [3.51, 3.52, 17.77], [1.75, 1.76, 17.77], [-12.33, 14.06, 19.91], [-0.09, 1.81, 20.95], [1.76, 3.52, 6.72], [0.0, 5.27, 7.69], [-0.0, 3.52, 9.8], [1.76, 5.27, 9.81], [1.76, 3.51, 11.93], [0.0, 5.27, 12.82], [1.76, 3.51, 14.75], [0.0, 5.27, 15.64], [-0.01, 3.51, 17.77], [1.75, 5.27, 17.77], [1.76, 3.5, 19.88], [0.03, 5.26, 20.73], [-6.98, 7.43, 36.36], [-5.18, 9.23, 36.48], [-7.07, 10.15, 35.49], [-5.23, 11.99, 35.05], [-4.62, 9.79, 34.17], [-6.36, 8.04, 33.74], [-7.0, 10.21, 32.91], [-5.34, 11.88, 32.57], [-5.13, 9.27, 31.47], [-6.89, 7.52, 31.45], [-7.72, 9.5, 30.36], [-6.04, 11.18, 30.11], [-3.91, 10.5, 29.19], [-5.66, 8.74, 28.71], [-7.8, 9.4, 27.86], [-5.95, 11.23, 27.58], [-6.89, 7.52, 26.48], [-5.11, 9.24, 26.39], [-7.09, 10.1, 25.38], [-5.25, 11.98, 25.01], [-4.58, 9.89, 24.11], [-6.43, 8.24, 23.34], [-6.97, 10.52, 23.09], [-5.41, 12.07, 22.43], [-9.79, 10.24, 36.36], [-7.99, 12.04, 36.48], [-9.88, 12.96, 35.49], [-8.04, 14.8, 35.05], [-7.43, 12.6, 34.17], [-9.18, 10.86, 33.74], [-9.82, 13.03, 32.91], [-8.15, 14.69, 32.57], [-7.94, 12.09, 31.47], [-9.7, 10.33, 31.45], [-10.53, 12.31, 30.36], [-8.85, 13.99, 30.11], [-6.72, 13.31, 29.19], [-8.47, 11.55, 28.71], [-10.61, 12.23, 27.85], [-8.76, 14.08, 27.6], [-9.66, 10.31, 26.46], [-7.91, 12.09, 26.49], [-9.94, 12.91, 25.46], [-8.09, 14.75, 25.26], [-7.44, 12.68, 24.24], [-9.23, 10.91, 23.7], [-9.65, 13.2, 23.09], [-8.01, 14.84, 22.6], [-12.61, 13.05, 36.36], [-10.8, 14.85, 36.48], [1.37, 1.72, 35.49], [3.2, 3.55, 35.05], [-10.24, 15.41, 34.17], [-11.99, 13.67, 33.74], [1.43, 1.78, 32.91], [3.1, 3.44, 32.57], [-10.76, 14.9, 31.47], [-12.51, 13.14, 31.45], [0.72, 1.06, 30.36], [2.4, 2.75, 30.11], [-9.53, 16.12, 29.19], [-11.29, 14.36, 28.71], [0.62, 0.98, 27.86], [2.45, 2.84, 27.58], [-12.53, 13.18, 26.46], [-10.75, 14.93, 26.49], [1.32, 1.69, 25.39], [3.2, 3.54, 25.01], [-10.16, 15.41, 24.24], [-11.93, 13.62, 23.71], [1.73, 1.81, 23.1], [3.29, 3.38, 22.43], [-1.36, 1.8, 36.36], [0.44, 3.6, 36.48], [-1.44, 4.53, 35.49], [0.39, 6.37, 35.05], [1.01, 4.16, 34.17], [-0.74, 2.42, 33.74], [-1.38, 4.59, 32.91], [0.28, 6.25, 32.57], [0.49, 3.65, 31.47], [-1.26, 1.89, 31.45], [-2.09, 3.88, 30.36], [-0.41, 5.56, 30.11], [1.72, 4.88, 29.19], [-0.04, 3.12, 28.71], [-2.23, 3.74, 27.88], [-0.41, 5.59, 27.51], [-1.26, 1.89, 26.47], [0.46, 3.68, 26.39], [-1.58, 4.38, 25.2], [0.26, 6.21, 25.22], [1.11, 4.2, 24.11], [-0.55, 2.34, 23.35], [-1.07, 4.72, 23.0], [0.52, 6.44, 22.65], [-4.17, 4.62, 36.36], [-2.37, 6.42, 36.48], [-4.25, 7.34, 35.49], [-2.42, 9.18, 35.05], [-1.81, 6.98, 34.17], [-3.55, 5.23, 33.74], [-4.19, 7.4, 32.91], [-2.53, 9.07, 32.57], [-2.32, 6.46, 31.47], [-4.08, 4.71, 31.45], [-4.91, 6.69, 30.36], [-3.22, 8.37, 30.11], [-1.09, 7.69, 29.19], [-2.85, 5.93, 28.71], [-5.04, 6.55, 27.87], [-3.2, 8.37, 27.51], [-4.08, 4.7, 26.5], [-2.36, 6.42, 26.34], [-4.41, 7.21, 25.2], [-2.57, 9.04, 25.21], [-1.72, 7.07, 24.11], [-3.43, 5.35, 23.25], [-4.06, 7.71, 23.0], [-2.34, 9.29, 22.64]], "relaxed_positions_A": [[-8.79, 10.55, 6.72], [-10.54, 12.3, 7.69], [-7.03, 14.06, 9.8], [-8.79, 12.3, 9.81], [-8.79, 10.54, 11.93], [-10.54, 12.3, 12.82], [-8.79, 10.54, 14.75], [-10.54, 12.3, 15.64], [-10.54, 10.54, 17.79], [-8.78, 12.3, 17.8], [-8.79, 10.51, 19.95], [-10.56, 12.28, 20.79], [-8.79, 14.06, 6.72], [-10.54, 15.82, 7.69], [-10.55, 14.06, 9.8], [-8.79, 15.82, 9.81], [-8.79, 14.06, 11.93], [-10.54, 15.82, 12.82], [-8.79, 14.06, 14.75], [-10.54, 15.82, 15.64], [-10.55, 14.07, 17.8], [-12.3, 12.31, 17.79], [-8.77, 14.07, 19.94], [-10.55, 15.84, 20.8], [-5.27, 7.03, 6.72], [-7.03, 8.79, 7.69], [-3.52, 10.55, 9.8], [-5.27, 8.79, 9.81], [-5.27, 7.03, 11.93], [-7.03, 8.79, 12.82], [-5.27, 7.03, 14.75], [-7.03, 8.79, 15.64], [-3.52, 10.54, 17.78], [-5.27, 8.79, 17.79], [-5.26, 7.02, 19.91], [-6.99, 8.69, 20.95], [-5.27, 10.55, 6.72], [-7.03, 12.3, 7.69], [-7.03, 10.55, 9.8], [-5.27, 12.3, 9.81], [-5.27, 10.54, 11.93], [-7.03, 12.3, 12.82], [-5.27, 10.54, 14.75], [-7.03, 12.3, 15.64], [-7.04, 10.54, 17.8], [-5.26, 12.3, 17.79], [-5.29, 10.55, 19.9], [-7.01, 12.3, 20.8], [-1.76, 3.52, 6.72], [-3.51, 5.27, 7.69], [-0.0, 7.03, 9.8], [-1.76, 5.27, 9.81], [-1.76, 3.51, 11.93], [-3.51, 5.27, 12.82], [-1.76, 3.51, 14.75], [-3.51, 5.27, 15.64], [-3.51, 3.53, 17.78], [-1.75, 5.28, 17.79], [-1.77, 3.52, 19.91], [-3.49, 5.3, 20.89], [-1.76, 7.03, 6.72], [-3.51, 8.79, 7.69], [-3.52, 7.03, 9.8], [-1.76, 8.79, 9.81], [-1.76, 7.03, 11.93], [-3.51, 8.79, 12.82], [-1.76, 7.03, 14.75], [-3.51, 8.79, 15.64], [-3.5, 7.03, 17.79], [-5.26, 5.28, 17.78], [-1.72, 7.07, 19.91], [-3.49, 8.83, 20.75], [-12.3, 14.06, 6.72], [0.0, 1.76, 7.69], [3.51, 3.52, 9.8], [1.76, 1.76, 9.81], [-12.3, 14.06, 11.93], [0.0, 1.76, 12.82], [-12.3, 14.06, 14.75], [0.0, 1.76, 15.64], [3.51, 3.52, 17.79], [1.75, 1.75, 17.8], [-12.33, 14.06, 19.95], [-0.09, 1.79, 20.95], [1.76, 3.52, 6.72], [0.0, 5.27, 7.69], [-0.0, 3.52, 9.8], [1.76, 5.27, 9.81], [1.76, 3.51, 11.93], [0.0, 5.27, 12.82], [1.76, 3.51, 14.75], [0.0, 5.27, 15.64], [-0.0, 3.52, 17.79], [1.76, 5.27, 17.78], [1.76, 3.5, 19.9], [0.04, 5.3, 20.75], [-7.02, 7.39, 36.44], [-5.22, 9.19, 36.56], [-7.1, 10.12, 35.57], [-5.27, 11.95, 35.13], [-4.66, 9.75, 34.25], [-6.4, 8.01, 33.82], [-7.04, 10.18, 32.99], [-5.38, 11.84, 32.65], [-5.17, 9.24, 31.55], [-6.93, 7.48, 31.53], [-7.76, 9.46, 30.44], [-6.08, 11.14, 30.19], [-3.94, 10.46, 29.27], [-5.7, 8.7, 28.79], [-7.84, 9.38, 27.95], [-5.98, 11.2, 27.63], [-6.91, 7.48, 26.56], [-5.13, 9.21, 26.45], [-7.12, 10.04, 25.43], [-5.3, 11.92, 25.15], [-4.56, 9.87, 24.18], [-6.43, 8.23, 23.32], [-6.94, 10.52, 23.16], [-5.38, 12.08, 22.48], [-9.83, 10.2, 36.44], [-8.03, 12.0, 36.56], [-9.92, 12.93, 35.57], [-8.08, 14.77, 35.13], [-7.47, 12.56, 34.25], [-9.21, 10.82, 33.82], [-9.85, 12.99, 32.99], [-8.19, 14.65, 32.65], [-7.98, 12.05, 31.55], [-9.74, 10.29, 31.53], [-10.57, 12.28, 30.44], [-8.89, 13.96, 30.19], [-6.76, 13.28, 29.27], [-8.51, 11.52, 28.79], [-10.65, 12.19, 27.94], [-8.81, 14.04, 27.65], [-9.68, 10.3, 26.51], [-7.92, 12.05, 26.55], [-9.97, 12.88, 25.5], [-8.14, 14.7, 25.38], [-7.44, 12.66, 24.3], [-9.22, 10.9, 23.74], [-9.63, 13.21, 23.14], [-7.99, 14.85, 22.72], [-12.65, 13.01, 36.44], [-10.84, 14.82, 36.56], [1.33, 1.68, 35.57], [3.17, 3.52, 35.13], [-10.28, 15.38, 34.25], [-12.03, 13.63, 33.82], [1.39, 1.74, 32.99], [3.06, 3.41, 32.65], [-10.79, 14.86, 31.55], [-12.55, 13.11, 31.53], [0.68, 1.03, 30.44], [2.36, 2.71, 30.19], [-9.57, 16.09, 29.27], [-11.33, 14.33, 28.79], [0.59, 0.95, 27.95], [2.42, 2.81, 27.63], [-12.54, 13.16, 26.51], [-10.79, 14.92, 26.55], [1.26, 1.66, 25.43], [3.13, 3.49, 25.15], [-10.19, 15.41, 24.3], [-11.94, 13.62, 23.74], [1.74, 1.84, 23.16], [3.29, 3.4, 22.48], [-1.4, 1.77, 36.44], [0.4, 3.57, 36.56], [-1.48, 4.49, 35.57], [0.35, 6.33, 35.13], [0.97, 4.13, 34.25], [-0.78, 2.38, 33.82], [-1.42, 4.55, 32.99], [0.25, 6.22, 32.65], [0.45, 3.61, 31.55], [-1.3, 1.86, 31.53], [-2.13, 3.84, 30.44], [-0.45, 5.52, 30.19], [1.68, 4.84, 29.27], [-0.08, 3.08, 28.79], [-2.27, 3.69, 27.98], [-0.46, 5.54, 27.59], [-1.31, 1.87, 26.56], [0.43, 3.65, 26.46], [-1.61, 4.36, 25.26], [0.22, 6.19, 25.32], [1.09, 4.22, 24.18], [-0.56, 2.35, 23.32], [-1.09, 4.71, 23.05], [0.51, 6.43, 22.67], [-4.21, 4.58, 36.44], [-2.41, 6.38, 36.56], [-4.29, 7.3, 35.57], [-2.46, 9.14, 35.13], [-1.85, 6.94, 34.25], [-3.59, 5.2, 33.82], [-4.23, 7.37, 32.99], [-2.57, 9.03, 32.65], [-2.36, 6.43, 31.55], [-4.11, 4.67, 31.53], [-4.94, 6.65, 30.44], [-3.26, 8.33, 30.19], [-1.13, 7.65, 29.27], [-2.89, 5.89, 28.79], [-5.09, 6.51, 27.98], [-3.24, 8.32, 27.59], [-4.12, 4.66, 26.59], [-2.4, 6.39, 26.39], [-4.43, 7.17, 25.26], [-2.59, 9.0, 25.32], [-1.71, 7.07, 24.16], [-3.42, 5.37, 23.22], [-4.08, 7.69, 23.05], [-2.35, 9.29, 22.67]], "largest_force_eV_per_A": 0.05}, "notes_on_the_results": {"warnings": ["HfSiS has few states at its Fermi level, which its faces, strain or doping can therefore move, and it's calculated without spin–orbit coupling."]}, "run_times": ["structure search with the learned potential PET-MAD and D3 (216 atoms): 271 s on 16 vCPUs (Intel Xeon).", "r²SCAN+rVV10 relaxation of a slab in our DFT code, 7 runs (96 to 216 atoms): 458 to 1,130 s each on 16 vCPUs (AMD EPYC, Intel Xeon).", "r²SCAN+rVV10 single point of a slab in our DFT code, 3 runs (216 atoms): 367 to 471 s each on 60 vCPUs (AMD EPYC).", "r²SCAN+rVV10 single point of a slab in our DFT code, 4 runs (96 to 120 atoms): 201 to 351 s each on 16 vCPUs (AMD EPYC)."]}